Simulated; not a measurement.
{"formula": "MgVP2O7", "space_group": "P-1", "property": "refractive index and optical absorption", "method": {"name": "r²SCAN+U by independent particles, moved to HSE06's gap, without excitons, local fields, phonons or spin–orbit coupling", "program": "dft", "known_error": "We have no test on magnets, and in our tests on 54 other crystals with direct gaps over 1.2 eV, it missed the refractive index measured below the gap by 3% on average."}, "notes": ["In a magnet one shift for all transitions is crude, and those within an ion's own shell, which colour many such crystals, are missing.", "The onsets share the error of HSE06's gap. In our tests on seven magnetic oxides of Ti or V, HSE06's gap was 0.9 to 2.2 eV wider than the measured one.", "The remaining notes are on the crystal's structure and ground state.", "In our tests on oxides, the gap in r²SCAN with a U missed measured ones by 0.5 eV on average, and was about as often too wide as too narrow.", "r²SCAN+U can choose the wrong magnetic order, or give one to a crystal that really has none."], "caution": "The crystal's structure or ground state is in some doubt; see the notes after the results.", "values": {"refractive_index_at_long_wavelengths": 1.68, "electronic_permittivity": 2.83, "refractive_index_at_589_nm": 1.7, "refractive_index_at_589_nm_by_polarisation": {"at 23° from c": 1.68, "at 27° from b": 1.7, "at 16° from a": 1.72}, "birefringence_at_long_wavelengths": 0.034, "birefringence_at_589_nm": 0.037, "abbe_number": 64, "onset_of_direct_absorption_at_1_per_μm_eV": 4.4, "onset_above_band_gap_eV": 0.87, "onset_of_direct_absorption_at_10_per_μm_eV": 8.02, "direct_absorption_at_589_nm_per_μm": 0, "efficiency_of_an_ideal_solar_cell_0.5_μm_thick_by_direct_absorption_percent": 0.0}, "structure": {"cell": {"a": 6.389, "b": 6.489, "c": 6.593, "alpha": 82.26, "beta": 64.42, "gamma": 80.69}, "sites": [["Mg", "2i", 0.2045, 0.1483, 0.3583], ["V", "2i", 0.3886, 0.3323, 0.7288], ["P", "2i", 0.1397, 0.6219, 0.194], ["P", "2i", 0.2678, 0.8409, 0.7448], ["O", "2i", 0.0966, 0.7608, 0.9889], ["O", "2i", 0.1031, 0.9359, 0.6372], ["O", "2i", 0.1083, 0.357, 0.6191], ["O", "2i", 0.2268, 0.3979, 0.1204], ["O", "2i", 0.3059, 0.7312, 0.234], ["O", "2i", 0.425, 0.9909, 0.7539], ["O", "2i", 0.4275, 0.6508, 0.6311]], "relaxed_in": "r²SCAN+U (U = 1 eV on V)", "starting_structure": "a calculated one from the Materials Project"}, "ground_state": {"method": "r²SCAN+U", "program": "dft", "energy_above_hull_meV_per_atom": 47, "magnetic_order": "ferromagnetic", "kind_of_order_is_decided_in_this_method": false}, "notes_on_the_results": {"notes": ["Every transition is moved up by 0.94 eV, which makes the least direct gap 3.59 eV, as in HSE06. The band gap in HSE06 is 3.54 eV, and without phonons nothing is absorbed between the two.", "The transition across r²SCAN+U's least direct gap, at Γ, is weak: its Kane energy 2|p|²/m is 0.03 eV, as a mean over polarisations. That is summed over the 2 transitions within about 0.03 eV of the lowest. No transition at that point up to 3.0 eV higher has a mean Kane energy of 1 eV.", "Direct absorption that is under 1 per μm, but can still matter in a thick piece, begins at the least direct gap of 3.59 eV.", "Some polarisation reaches 1 per μm at 4.37 eV, and at 4.49 eV all of them do, a spread of 0.12 eV. The first polarisation lies at 21° from a and the last at 37° from b, 87° apart.", "Up to 11 eV, the mean ε₂, smoothed by 0.1 eV, has peaks of 0.15 at 4.7 eV and 2.6 at 9.7 eV.", "The remaining notes are on the crystal's structure and ground state.", "Another structure of this formula, one from the Materials Project in space group P2_1/c, lies 37 meV per atom below the crystal.", "The magnetic order is undecided, since the lowest states are too close to rank with confidence.", "The gap depends on the order: in r²SCAN+U and on the same k-points, another state, with opposed spins and no net moment, has a gap that is 0.11 eV wider."]}, "run_times": {"this_property": ["HSE06 single point with band energies (22 atoms, 36 k-points, bands at 6 k-points, spin-polarised): 46 s on 16 vCPUs (AMD EPYC).", "r²SCAN+U single point with independent-particle optics (22 atoms, 192 k-points, 48-point k-mesh for the optics, 145 bands, k·p interpolation between the k-points, spin-polarised): 55 s on 16 vCPUs (AMD EPYC).", "r²SCAN+U single point with independent-particle optics (22 atoms, 192 k-points, 1 k-point for the optics, 43 empty bands, spin-polarised): 89 s on 16 vCPUs (AMD EPYC).", "Together these used 51 vCPU-minutes."]}}